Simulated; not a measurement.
{"material": "amorphous SiO₂/largely crystalline HfO₂ with an oxide layer of 75% Ge and 25% Ti", "family": "dipole layers between amorphous silica and largely crystalline hafnia", "design": {"dopant": "Ge", "codopant": "Ti", "share": 25}, "added_cations_1e14_per_cm2": {"Ge": 5.44, "Ti": 1.81}, "method": "Learned potentials made this structure. NEP89 quenched the two films, and PET-MAD relaxed them, and then, with every mass set to 25 u, melted the middle of the stack at 5000 K, held it at 3200 K for 4.5 ps, cooled it to 1400 K in 9 ps and then to 100 K, and relaxed it. r²SCAN at 500 eV (PAW, Γ point, dipole correction) then relaxed it for up to 12 steps, towards 0.12 eV/Å. Atoms tagged 0 stayed where the potentials put them, and those tagged 2 moved as one body. The undoped stacks' and crystalline oxides' values were calculated beforehand in the DFT code, with the same PAW files. A threshold shift is the vacuum step of a blank, which is the same stack with a layer of HfO₂, less this stack's.", "check_against_measurements": "This method missed its check: for six elements, differences between mean shifts were 0.32 V off, where 0.25 was allowed and predicting no change gives 0.44. That supports a large change's direction, and not its size. The other quantities are unchecked. No measured shift was compared for Ge. Measured with Ti alone, in other stacks: about +0.25 V for 1 nm of its oxide (Maeng et al., Applied Physics Letters 96, 082905, 2010).", "limits": "There is no silicon channel, gate metal or fixed charge, and the layer was put at the interface by hand. The potentials have no explicit long-range electrostatics. PET-MAD's energies favour large dipoles more than r²SCAN's do, so it probably exaggerates differences between layers. The slab's free faces can set its gap. The melt's height is fixed by an assumed volume for each oxide, which the added thickness mostly repeats.", "note": "This is one small glass. Its step scatters from glass to glass by 0.6 to 1.2 V, depending on the layer, so only the mean of many is a prediction. A state's shares are as the DFT code divides it among the atoms, and another division would give other shares.", "zero_of_the_shifts": "The blank only adds HfO₂ to HfO₂, which should shift nothing, yet its vacuum step lies 0.26 ± 0.05 V from that of the stack with no layer, for an unknown cause. So the zero of these shifts is unsure by about that much, and those from the blank were mostly more negative than the measured ones. This layer's mean shift is negative from the blank and positive from the stack with no layer, so the calculation doesn't show which way it moves a threshold.", "threshold_shift_of_all_cells_V": {"mean": -0.03, "standard_error": 0.064, "cells": 124, "mean_from_the_stack_with_no_layer": 0.237}, "r2SCAN": {"vacuum_step_hafnia_less_silica_eV": -1.27, "slab_gap_eV": 3.637, "highest_filled_state_shares": {"O": 0.96, "Si": 0.0, "Hf": 0.04, "Ge": 0.0, "Ti": 0.0}, "lowest_empty_state_shares": {"O": 0.25, "Si": 0.0, "Hf": 0.05, "Ge": 0.02, "Ti": 0.69}, "threshold_shift_V": -0.426, "largest_force_left_eV_per_angstrom": 0.108, "dopants": {"Ge": {"effective_coordination_number": 3.97, "oxygen_bond_angstrom": 1.745, "share_of_its_oxygens_on_Si": 0.41, "share_of_its_oxygens_on_Hf": 0.45}, "Ti": {"effective_coordination_number": 4.31, "oxygen_bond_angstrom": 1.868, "share_of_its_oxygens_on_Si": 0.22, "share_of_its_oxygens_on_Hf": 0.67}}, "Si_O_Si_bridges": 40, "oxygens_on_one_Si": 16, "O_O_bonds": 0}, "structure_from_the_learned_potentials": {"cell_angstrom": [10.5, 10.5, 29.0], "elements": "O O O O O Si Si O O O O O O O Si O O Si O O O Si Si Si Si O O Si O O O Si O Si O O O O O O O Si O O O Si O Si O O Si Si O O Si O Si O O Si Si O O O Si O Si O O Si O Si O O O O Hf Hf O Hf Hf O O O O O O O O Hf O O Hf Hf O Hf O Hf Hf O O O Hf O Hf Hf O Hf O Hf O O O O Hf O Hf Hf O Hf O Hf O Hf O O O O O O O O O O O O O O O Hf Hf Hf O O O Ge Ge Ge O O Ti O O O O O O Ge Ge O O O Ti Ge O O O O", "tags": "000100001100000111100001011101001111100100100110101111101101001110011110211212212211111222212122211111211222112122121222111211122212112221212112111111111111111111111111", "positions_angstrom": [[8.595, 2.858, 5.26], [7.49, 2.323, 7.571], [4.572, 2.184, 7.855], [5.704, 5.387, 11.385], [8.938, 7.068, 8.512], [7.246, 3.088, 6.162], [4.482, 1.883, 6.266], [7.182, 4.684, 6.444], [10.174, 4.474, 11.749], [4.641, 10.274, 9.647], [0.291, 10.341, 7.925], [3.583, 8.041, 5.808], [9.866, 8.601, 6.219], [5.073, 6.066, 6.373], [10.054, 2.414, 5.863], [9.524, 8.277, 14.95], [3.617, 6.594, 12.249], [4.482, 1.394, 9.322], [3.923, 9.925, 15.452], [5.875, 2.416, 5.582], [7.478, 7.368, 6.41], [3.532, 6.531, 6.412], [8.811, 2.454, 8.493], [6.46, 4.418, 12.532], [6.568, 6.095, 6.947], [8.961, 3.831, 9.386], [2.262, 9.084, 10.528], [5.021, 2.452, 14.261], [2.935, 6.519, 7.933], [3.464, 5.123, 9.998], [10.207, 0.818, 5.525], [3.209, 9.513, 6.396], [7.103, 3.003, 11.979], [0.912, 9.654, 11.258], [0.355, 8.911, 12.613], [0.641, 2.796, 10.068], [8.912, 1.124, 9.398], [2.65, 5.409, 5.599], [6.499, 6.269, 8.568], [5.602, 1.989, 10.312], [4.184, 0.282, 6.021], [2.167, 3.931, 6.14], [0.857, 5.396, 9.565], [8.343, 9.506, 8.037], [10.048, 2.59, 7.473], [7.693, 6.916, 9.6], [5.726, 1.972, 15.665], [9.527, 10.202, 8.935], [8.472, 6.225, 10.82], [0.786, 3.398, 5.436], [4.348, 6.188, 10.847], [9.561, 9.184, 13.606], [10.128, 9.493, 10.257], [4.346, 7.616, 9.987], [1.747, 6.421, 14.642], [2.064, 4.099, 7.774], [3.591, 9.017, 9.544], [9.754, 7.541, 17.753], [1.741, 9.798, 5.801], [10.364, 4.208, 10.163], [8.673, 8.107, 7.243], [3.147, 9.31, 7.998], [2.882, 7.702, 14.47], [5.553, 8.586, 12.644], [6.931, 9.011, 11.829], [3.262, 2.797, 5.735], [2.335, 5.307, 8.845], [7.055, 8.244, 10.383], [7.013, 0.132, 11.634], [6.29, 1.599, 11.728], [9.598, 0.192, 14.111], [0.245, 10.005, 6.335], [3.889, 2.775, 23.673], [1.121, 9.536, 16.914], [0.528, 6.433, 13.624], [1.447, 2.774, 23.734], [1.045, 2.963, 18.599], [2.597, 4.524, 23.308], [9.097, 8.023, 21.719], [5.956, 2.98, 17.616], [0.008, 6.273, 22.209], [9.138, 9.779, 23.669], [6.84, 4.387, 16.302], [4.881, 4.684, 17.851], [3.45, 2.433, 14.66], [4.762, 6.288, 20.064], [7.739, 6.158, 19.609], [9.137, 2.778, 23.672], [6.696, 2.776, 23.726], [2.596, 1.024, 23.307], [6.376, 1.026, 21.908], [10.283, 2.996, 20.06], [7.843, 4.525, 23.3], [3.888, 4.438, 19.612], [1.447, 9.772, 23.732], [0.01, 2.775, 22.203], [9.099, 1.032, 21.716], [2.854, 8.64, 16.57], [4.163, 8.105, 19.415], [6.533, 9.835, 16.439], [1.472, 0.921, 18.798], [4.809, 9.855, 20.164], [2.596, 8.022, 23.309], [1.239, 0.664, 11.754], [8.832, 3.937, 16.526], [5.258, 6.276, 22.199], [6.372, 4.526, 21.909], [7.843, 8.025, 23.301], [3.818, 9.881, 17.985], [9.319, 5.97, 12.582], [3.849, 1.026, 21.722], [2.152, 4.809, 18.549], [6.696, 6.276, 23.725], [3.889, 9.778, 23.679], [8.787, 7.828, 19.663], [3.848, 8.03, 21.722], [0.973, 6.405, 18.268], [7.846, 1.026, 23.299], [1.125, 1.025, 21.918], [0.012, 9.773, 22.202], [0.078, 2.48, 16.797], [8.891, 4.568, 19.668], [2.647, 2.771, 19.853], [5.259, 2.775, 22.2], [6.402, 1.064, 18.239], [8.623, 2.584, 15.088], [7.879, 3.402, 18.363], [1.123, 4.526, 21.922], [1.449, 6.273, 23.74], [3.892, 6.276, 23.676], [5.401, 3.934, 13.69], [6.697, 9.776, 23.727], [4.448, 7.447, 17.412], [7.407, 9.072, 19.073], [9.094, 4.532, 21.717], [3.845, 4.53, 21.719], [9.138, 6.275, 23.681], [5.154, 2.822, 19.888], [1.124, 8.02, 21.92], [3.762, 1.076, 19.445], [5.258, 9.777, 22.203], [5.743, 6.136, 16.521], [9.352, 5.608, 15.589], [6.374, 8.027, 21.91], [10.138, 4.702, 18.026], [0.285, 10.199, 18.306], [7.517, 10.281, 17.84], [8.983, 7.198, 16.185], [7.643, 5.244, 13.25], [2.477, 4.971, 14.57], [4.96, 0.314, 16.605], [10.371, 6.279, 20.048], [5.307, 1.43, 13.024], [5.318, 6.616, 14.68], [10.31, 9.374, 19.785], [0.709, 2.642, 14.119], [8.266, 8.594, 12.739], [1.878, 2.117, 11.036], [2.241, 3.39, 13.861], [2.278, 7.8, 18.842], [4.124, 1.882, 17.624], [7.345, 7.215, 16.705], [10.1, 1.654, 15.143], [4.441, 7.492, 13.499], [2.998, 1.732, 9.801], [9.22, 0.202, 17.514], [1.536, 6.79, 16.257], [2.574, 3.271, 12.147]]}, "structure_after_r2SCAN": {"cell_angstrom": [10.5, 10.5, 29.0], "elements": "O O O O O Si Si O O O O O O O Si O O Si O O O Si Si Si Si O O Si O O O Si O Si O O O O O O O Si O O O Si O Si O O Si Si O O Si O Si O O Si Si O O O Si O Si O O Si O Si O O O O Hf Hf O Hf Hf O O O O O O O O Hf O O Hf Hf O Hf O Hf Hf O O O Hf O Hf Hf O Hf O Hf O O O O Hf O Hf Hf O Hf O Hf O Hf O O O O O O O O O O O O O O O Hf Hf Hf O O O Ge Ge Ge O O Ti O O O O O O Ge Ge O O O Ti Ge O O O O", "tags": "000100001100000111100001011101001111100100100110101111101101001110011110211212212211111222212122211111211222112122121222111211122212112221212112111111111111111111111111", "positions_angstrom": [[8.595, 2.858, 5.26], [7.49, 2.323, 7.571], [4.572, 2.184, 7.855], [5.736, 5.433, 11.252], [8.938, 7.068, 8.512], [7.246, 3.088, 6.162], [4.482, 1.883, 6.266], [7.182, 4.684, 6.444], [10.126, 4.478, 11.726], [4.682, 10.277, 9.625], [0.291, 10.341, 7.925], [3.583, 8.041, 5.808], [9.866, 8.601, 6.219], [5.073, 6.066, 6.373], [10.054, 2.414, 5.863], [9.553, 8.418, 14.803], [3.613, 6.613, 12.117], [4.483, 1.388, 9.293], [3.898, 10.039, 15.164], [5.875, 2.416, 5.582], [7.478, 7.368, 6.41], [3.532, 6.531, 6.412], [8.811, 2.454, 8.493], [6.418, 4.45, 12.414], [6.568, 6.095, 6.947], [8.946, 3.848, 9.362], [2.309, 9.101, 10.524], [4.914, 2.515, 14.056], [2.935, 6.519, 7.933], [3.494, 5.095, 9.944], [10.207, 0.818, 5.525], [3.209, 9.513, 6.396], [7.089, 3.028, 11.92], [0.95, 9.691, 11.209], [0.394, 8.982, 12.566], [0.627, 2.824, 10.007], [8.919, 1.126, 9.399], [2.65, 5.409, 5.599], [6.499, 6.269, 8.568], [5.608, 2.036, 10.228], [4.184, 0.282, 6.021], [2.167, 3.931, 6.14], [0.861, 5.418, 9.569], [8.343, 9.506, 8.037], [10.048, 2.59, 7.473], [7.686, 6.928, 9.585], [5.682, 2.094, 15.431], [9.527, 10.202, 8.935], [8.448, 6.259, 10.821], [0.786, 3.398, 5.436], [4.369, 6.198, 10.739], [9.546, 9.276, 13.443], [10.153, 9.488, 10.233], [4.379, 7.625, 9.9], [1.751, 6.52, 14.442], [2.064, 4.099, 7.774], [3.62, 9.032, 9.526], [9.705, 7.676, 17.487], [1.741, 9.798, 5.801], [10.346, 4.23, 10.144], [8.673, 8.107, 7.243], [3.147, 9.31, 7.998], [2.876, 7.797, 14.262], [5.529, 8.694, 12.498], [6.932, 9.076, 11.718], [3.262, 2.797, 5.735], [2.335, 5.307, 8.845], [7.057, 8.289, 10.293], [7.036, 0.192, 11.546], [6.282, 1.634, 11.639], [9.507, 0.307, 13.868], [0.245, 10.005, 6.335], [3.797, 2.95, 23.362], [1.085, 9.698, 16.601], [0.558, 6.524, 13.411], [1.355, 2.949, 23.423], [0.972, 3.137, 18.298], [2.504, 4.699, 22.997], [9.005, 8.198, 21.409], [5.907, 3.106, 17.365], [-0.084, 6.448, 21.899], [9.045, 9.954, 23.359], [6.786, 4.512, 16.041], [4.795, 4.801, 17.556], [3.355, 2.485, 14.501], [4.687, 6.446, 19.759], [7.664, 6.321, 19.293], [9.045, 2.953, 23.361], [6.603, 2.951, 23.416], [2.503, 1.198, 22.996], [6.284, 1.201, 21.598], [10.216, 3.177, 19.753], [7.75, 4.7, 22.99], [3.812, 4.591, 19.313], [1.355, 9.947, 23.422], [-0.082, 2.95, 21.893], [9.007, 1.207, 21.405], [2.805, 8.775, 16.294], [4.106, 8.265, 19.126], [6.498, 9.977, 16.114], [1.399, 1.084, 18.489], [4.738, 10.028, 19.858], [2.504, 8.197, 22.999], [1.248, 0.708, 11.692], [8.766, 4.072, 16.23], [5.166, 6.451, 21.889], [6.28, 4.701, 21.599], [7.751, 8.2, 22.991], [3.749, 10.017, 17.688], [9.277, 5.97, 12.58], [3.757, 1.201, 21.411], [2.08, 4.97, 18.263], [6.604, 6.451, 23.414], [3.797, 9.953, 23.368], [8.71, 7.989, 19.367], [3.755, 8.205, 21.412], [0.925, 6.572, 18.015], [7.754, 1.201, 22.988], [1.032, 1.2, 21.607], [-0.081, 9.948, 21.892], [-0.01, 2.633, 16.529], [8.826, 4.738, 19.362], [2.571, 2.929, 19.548], [5.166, 2.95, 21.89], [6.404, 1.205, 17.94], [8.538, 2.687, 14.826], [7.842, 3.544, 18.074], [1.03, 4.701, 21.611], [1.357, 6.448, 23.429], [3.8, 6.451, 23.365], [5.258, 3.994, 13.478], [6.605, 9.951, 23.417], [4.387, 7.588, 17.126], [7.35, 9.22, 18.732], [9.002, 4.706, 21.406], [3.753, 4.705, 21.409], [9.045, 6.45, 23.37], [5.078, 2.98, 19.586], [1.032, 8.195, 21.61], [3.642, 1.217, 19.15], [5.166, 9.952, 21.893], [5.689, 6.247, 16.291], [9.27, 5.742, 15.237], [6.282, 8.202, 21.6], [10.064, 4.886, 17.707], [0.231, 10.349, 17.98], [7.49, 10.426, 17.502], [8.925, 7.309, 15.942], [7.566, 5.258, 13.184], [2.445, 5.049, 14.446], [4.911, 0.43, 16.333], [10.29, 6.441, 19.759], [5.209, 1.459, 12.857], [5.303, 6.676, 14.447], [10.237, 9.538, 19.458], [0.635, 2.752, 13.897], [8.26, 8.639, 12.616], [1.873, 2.147, 10.955], [2.183, 3.488, 13.702], [2.216, 7.979, 18.57], [4.089, 1.988, 17.351], [7.291, 7.339, 16.451], [10.006, 1.758, 14.903], [4.425, 7.585, 13.307], [2.984, 1.678, 9.747], [9.185, 0.343, 17.147], [1.493, 6.929, 16.028], [2.576, 3.348, 12.007]]}, "run_times": ["melt and quench of 2 cells with the learned potential PET-MAD, 64 runs (168 atoms): 2,478 to 6,967 s each on 4 vCPUs (AMD EPYC, Intel Xeon).", "r²SCAN relaxation, 127 runs (168 atoms): 91 to 1,007 s each on 16 vCPUs (AMD EPYC, Intel Xeon).", "HSE06 single point, 4 runs (168 atoms): 656 to 1,028 s each on 16 vCPUs (AMD EPYC, Intel Xeon)."]}